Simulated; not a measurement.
{"material": "amorphous As₃₅Se₆₅", "family": "selector and phase-change alloys", "design": {"base": "As", "second": "Se", "second_percent": 65, "third": null, "third_percent": 0, "fourth": null, "fourth_percent": 0}, "nominal_atomic_percent": {"As": 35.0, "Se": 65.0}, "method": "One cell of this glass, which learned potentials quenched from the melt and DFT then relaxed. One cell's values scatter about the glass's. The melts were cooled under a load, which was chosen to bring six trial glasses near their measured densities. So fast a quench leaves more disorder than a real glass has, and the composition may really crystallise or unmix. VASP then calculated the cells in r²SCAN+rVV10 at one k-point, without spin. A cell counts as relaxed if no force is over 0.15 eV/Å. A learned potential proposes how the ions follow a strain or a field, and directions in which it slides are pinned. That can leave one cell's modulus a fifth too high. The moduli are Voigt's averages, an upper bound. Neighbours are counted within 0.4 Å of the sum of their covalent radii but not across four-membered rings, and their means are over the atoms. The mean bond length averages each kind of bond's median. The formation energy is from the elements' crystals and molecules, whose runs had their own cutoff and k-meshes, with no correction. The electrons' responses are plain r²SCAN's. The spectrum is of independent electrons on a finer mesh, with the empty bands raised by HSE06's shift. Tauc's line is fitted where α is 100,000 to 400,000 per cm. The index is at 1550 nm, from that spectrum alone. The index leaves out the defects' absorption, below the Tauc gap or under 0.25 eV in r²SCAN. A nearly gapless cell's index can be a fifth from the others'.", "check_against_measurements": {"summary": "Against measurements on chalcogenide films and glasses, this method's mean error, and its root-mean-square error in a change, were: density 3% low and 4% (32 cases, and 1 with no value); Young's modulus 14% low and 20% (32 cases); index 7% high and 11% (18 cases); dielectric constant κ 4% high and 24% (8 cases, and 2 with no value); Tauc gap 22% low and 29% (27 cases). Over amorphous materials of all sorts, they were 1% high and 2% for 50 bond lengths, and 1% high and 13% for 53 coordination numbers. Between like materials the Tauc gap did no better than predicting no change. There were too few cases to judge dielectric constant κ. No formation energy or thermal conductivity was compared.", "properties": {"density": {"bar": "met", "least_change_taken_as_resolved": "10%"}, "Young's modulus": {"bar": "missed, with an error in a change of 20%, against a bar of 13% and 44% for predicting no change", "least_change_taken_as_resolved": "22%"}, "refractive index": {"bar": "missed, with an error in a change of 11%, against a bar of 3.5% and 22% for predicting no change", "least_change_taken_as_resolved": "13%"}, "mean bond length": {"bar": "missed, with an error in a change of 2.7% among films, against a bar of 2% and 22% for predicting no change", "least_change_taken_as_resolved": "4%"}, "mean coordination number": {"bar": "missed, with an error in a change of 13% (15% among films), against a bar of 10% and 69% for predicting no change", "least_change_taken_as_resolved": "17%"}}, "failed": {"Tauc gap, between like materials": "an error in a change of 29%, against a bar of 9% and 24% for predicting no change"}}, "atoms_in_the_cell": {"As": 34, "Se": 64}, "density_g_per_cm3": 4.398, "youngs_modulus_gpa": 12.311, "mean_coordination": 2.367, "mean_bond_length_angstrom": 2.418, "formation_energy_ev_per_atom": -0.022, "bulk_modulus_gpa": 13.749, "shear_modulus_gpa": 4.557, "failures": [], "structure_from_the_learned_potential": {"cubic_cell_side_angstrom": 14.277, "positions_angstrom": {"As": [[5.548, 12.323, 10.117], [4.17, 7.606, 8.932], [2.394, 13.28, 10.186], [9.843, 4.629, 1.891], [3.194, 5.327, 14.139], [11.41, 5.702, 11.523], [4.429, 1.412, 3.439], [12.686, 8.86, 9.906], [8.232, 12.391, 7.585], [6.746, 1.872, 0.407], [11.292, 12.909, 11.512], [8.876, 13.752, 13.846], [2.299, 6.166, 11.148], [10.395, 12.755, 4.75], [12.751, 10.863, 1.544], [13.383, 0.343, 4.67], [5.743, 9.142, 11.778], [13.195, 13.604, 0.003], [13.129, 3.67, 5.1], [4.32, 4.573, 6.544], [13.668, 12.574, 9.16], [9.356, 9.926, 3.03], [7.047, 2.653, 5.845], [2.68, 4.692, 3.072], [8.703, 4.598, 7.933], [9.436, 6.067, 4.814], [7.016, 5.479, 13.726], [7.37, 3.776, 10.68], [1.69, 9.588, 6.843], [9.775, 9.511, 11.587], [7.644, 8.93, 0.269], [2.964, 9.963, 13.868], [1.385, 6.361, 5.59], [12.411, 2.915, 13.866]], "Se": [[9.191, 14.229, 6.387], [10.351, 0.687, 12.347], [12.702, 1.757, 6.527], [0.483, 4.415, 6.698], [11.336, 6.498, 6.261], [14.243, 8.952, 1.559], [3.71, 0.922, 11.014], [13.68, 4.924, 0.177], [8.676, 12.239, 3.163], [3.003, 2.736, 9.744], [10.511, 6.801, 2.792], [5.507, 2.842, 7.765], [13.129, 11.828, 6.913], [14.181, 8.233, 5.945], [11.085, 4.782, 7.855], [7.421, 4.908, 1.761], [10.398, 8.786, 9.243], [14.255, 12.808, 1.988], [12.066, 10.285, 3.69], [3.369, 9.639, 11.509], [9.026, 2.65, 9.289], [2.973, 13.856, 3.946], [4.259, 12.051, 2.992], [6.813, 0.289, 12.848], [9.724, 3.711, 4.14], [6.938, 9.226, 2.515], [12.274, 3.47, 11.499], [3.445, 9.198, 5.21], [12.094, 9.65, 12.131], [11.867, 6.293, 13.858], [8.843, 1.101, 1.388], [1.571, 3.848, 11.279], [9.796, 9.907, 0.275], [7.99, 5.945, 9.827], [2.395, 12.34, 13.72], [11.285, 0.284, 3.465], [0.845, 0.181, 8.813], [6.278, 10.72, 13.49], [2.773, 10.32, 3.232], [6.959, 9.536, 5.926], [2.155, 3.49, 1.029], [1.93, 6.706, 8.807], [4.972, 0.494, 1.292], [0.288, 12.324, 12.697], [8.589, 3.894, 12.802], [5.067, 4.036, 13.318], [14.277, 1.404, 13.671], [9.174, 11.835, 11.213], [7.078, 13.879, 9.073], [13.342, 6.575, 10.375], [9.241, 9.438, 5.567], [11.583, 13.719, 9.264], [0.001, 2.243, 3.466], [0.883, 8.764, 13.67], [6.432, 0.712, 4.598], [3.817, 12.373, 8.453], [5.345, 6.688, 7.051], [5.863, 4.438, 4.686], [0.596, 5.886, 3.352], [6.548, 10.153, 9.711], [4.013, 6.36, 1.891], [6.396, 11.82, 6.103], [4.679, 5.987, 10.676], [0.957, 11.707, 5.942]]}}, "structure_relaxed_by_dft": {"cubic_cell_side_angstrom": 14.211, "positions_angstrom": {"As": [[5.536, 12.403, 9.917], [4.297, 7.556, 8.881], [2.375, 13.241, 9.931], [9.796, 4.461, 1.966], [3.232, 5.241, 13.986], [11.32, 5.76, 11.609], [4.255, 1.315, 3.494], [12.622, 8.851, 9.831], [8.364, 12.37, 7.462], [6.606, 1.874, 0.582], [11.239, 12.961, 11.433], [8.758, 13.738, 13.827], [2.284, 6.194, 11.114], [10.385, 12.829, 4.508], [12.722, 10.752, 1.308], [13.452, 0.355, 4.726], [5.802, 9.188, 11.66], [13.184, 13.519, 14.148], [13.152, 3.686, 5.073], [4.36, 4.474, 6.65], [13.526, 12.692, 9.002], [9.207, 10.047, 2.892], [6.994, 2.436, 5.882], [2.707, 4.773, 3.066], [8.571, 4.466, 7.945], [9.397, 5.951, 4.83], [6.99, 5.34, 13.682], [7.433, 3.528, 10.807], [1.451, 9.717, 6.997], [9.639, 9.532, 11.38], [7.275, 8.799, 0.361], [2.988, 9.95, 13.752], [1.354, 6.378, 5.699], [12.44, 3.003, 13.919]], "Se": [[9.227, 0.009, 6.173], [10.298, 0.753, 12.408], [12.637, 1.755, 6.511], [0.417, 4.437, 6.8], [11.232, 6.437, 6.356], [0.032, 8.877, 1.423], [3.652, 0.943, 10.868], [13.778, 4.974, 0.18], [8.74, 12.405, 2.764], [2.901, 2.786, 9.657], [10.606, 6.568, 2.837], [5.518, 2.723, 7.853], [12.862, 11.886, 6.797], [14.03, 8.207, 5.996], [10.941, 4.667, 7.892], [7.38, 4.946, 1.83], [10.281, 8.804, 9.145], [0.007, 12.577, 1.901], [11.786, 10.117, 3.393], [3.435, 9.658, 11.386], [9.09, 2.54, 9.308], [2.747, 13.695, 3.82], [4.144, 11.88, 3.028], [6.732, 0.439, 12.823], [9.648, 3.578, 4.234], [6.751, 9.259, 2.62], [12.114, 3.516, 11.531], [3.411, 9.284, 5.649], [11.946, 9.639, 12.046], [11.913, 6.331, 13.906], [8.748, 1.021, 1.539], [1.497, 3.884, 11.225], [9.606, 9.314, 0.576], [7.839, 5.733, 9.893], [2.485, 12.351, 13.592], [11.43, 0.41, 3.347], [0.85, 0.264, 8.554], [6.304, 10.743, 13.426], [2.841, 10.038, 3.461], [7.107, 9.395, 5.868], [2.172, 3.493, 1.073], [2.013, 6.77, 8.735], [4.855, 0.417, 1.333], [0.44, 12.409, 12.496], [8.69, 3.824, 12.893], [5.084, 3.843, 13.217], [0.024, 1.415, 13.589], [9.109, 11.896, 11.168], [7.161, 13.875, 8.902], [13.204, 6.577, 10.292], [9.328, 9.317, 5.292], [11.475, 13.892, 9.226], [0.243, 2.236, 3.576], [0.903, 8.775, 13.463], [6.247, 0.524, 4.625], [3.877, 12.479, 8.182], [5.5, 6.554, 7.056], [5.798, 4.202, 4.713], [0.569, 5.862, 3.435], [6.567, 10.216, 9.609], [3.986, 6.412, 1.76], [6.536, 11.688, 5.989], [4.655, 5.942, 10.676], [0.741, 11.677, 5.778]]}}, "run_times": ["melt and quench on a learned NEP in LAMMPS, and an anneal on PET-MAD-S 1.6, 6 runs (97 to 102 atoms): 726 to 1,406 s each on 4 vCPUs (AMD EPYC, Intel Xeon).", "r²SCAN+rVV10 relaxation in VASP, 6 runs (97 to 102 atoms): 519 to 3,301 s each on 16 vCPUs (AMD EPYC, Intel Xeon).", "r²SCAN response to a field in VASP, with no result, 2 runs: 69 to 143 s each on 16 vCPUs (AMD EPYC).", "r²SCAN+rVV10 elastic constants in VASP, 6 runs (97 to 102 atoms): 604 to 1,241 s each on 16 vCPUs (AMD EPYC, Intel Xeon).", "HSE06 levels in VASP, 4 runs (97 to 102 atoms): 183 to 275 s each on 16 vCPUs (AMD EPYC, Intel Xeon).", "r²SCAN optical spectrum in VASP, 4 runs (97 to 102 atoms): 538 to 1,043 s each on 16 vCPUs (AMD EPYC, Intel Xeon).", "r²SCAN response to a field in VASP, 2 runs (98 atoms): 1,313 to 2,313 s each on 16 vCPUs (AMD EPYC, Intel Xeon).", "r²SCAN+rVV10 force constants in VASP, 2 runs (98 atoms): 422 to 572 s each on 16 vCPUs (AMD EPYC, Intel Xeon)."]}